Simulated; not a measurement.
{"formula": "BaCuScS3", "space_group": "Cmcm", "property": "barrier to an ion's migration", "of": {"ion": "Cu", "charge": 1, "mechanism": "interstitial", "path": "the easiest that leads in all three directions"}, "method": {"name": "r²SCAN in a supercell, on paths from nudged elastic bands in the learned potential PET-MAD", "program": "The DFT code, with UPET 0.3.1 and ASE 3.30 for the paths", "known_error": "For insulators' own interstitials we have compared only four barriers with measurements, and plain r²SCAN was 0.2 to 0.4 eV too low for F in three fluorites, and 0.06 for Ag in AgBr; the highest of those barriers is about 1.0 eV."}, "notes": ["The barrier is the least energy, above the lowest form of one isolated interstitial, at which the hops that were found join into one network in three directions. The energy to make the interstitial, its binding to other defects, and zero-point motion are left out.", "The supercell has 72 atoms and repeats every 11.7 Å, with the crystal's lattice held. The interstitial is made by adding Cu⁺, against a uniform background charge, so no polaron goes with it.", "The potential's own figures, the hops' lengths and the size corrections come from structures that the learned potential PET-MAD relaxed and DFT didn't. The potential was trained on r²SCAN, and has no notion of charge.", "Each energy has its own size correction, for the strain between the defect and its periodic copies, which the potential finds in a cell of 288 atoms.", "The search follows a limited number of forms and hops, and can miss a lower path.", "Fixed settings of the search for hops, unless a run says otherwise: BFGS relaxes the defect's forms to 0.015 eV/Å or for 150 steps, whichever comes first. Each hop is first relaxed halfway along, in up to 5 of the roomiest ways past the atoms in between. Only hops that may bear on a barrier, and a few more, get a band, by one of those ways. Another way gets one only if its middle lies below that band's top, so a lower way can be missed. A band starts with 5 to 9 images between its ends, and has springs of 1 eV/Å² and the improved tangent. FIRE moves it to 0.3 eV/Å or for 25 steps, and then, with its top image climbing and looser limits for the others, to 0.04 eV/Å or for 80 steps. A band that passes a resting place is split there. A top image that hasn't settled is then moved on its own, by BFGS. A hop is given up if its ends relax to other places, if over 0.12 eV/Å is left on its top image, or if an atom jumps over 2.2 Å between images. In a larger cell BFGS relaxes each form and saddle to 0.01 eV/Å or for 110 steps, with a saddle kept from moving along its unstable mode, or along its band if none is found. It counts as lost there if its fastest atom's distance to one of its 4 nearest neighbours changes by over 0.3 Å. Any band still running 120 minutes into the search is stopped, and so is any relaxation at 180 minutes.", "Fixed settings of the denser bands in PET-MAD: up to 12 hops that still have no saddle, and may decide the easiest path or the barrier that was asked for, get such bands from two starts, and keep the lower. Those have 7 to 35 images between their ends, whatever number the run has set, and springs of 5 eV/Å². FIRE moves them whole for up to 250 steps, and only then do their top images climb, by BFGS. They are given up 220 minutes into the search, and in this potential the search's other two limits on time are 180 minutes longer than usual.", "Fixed settings of DFT's correction of a hop: it takes up to 10 quasi-Newton steps, which start from the potential's force constants and move no atom over 0.2 Å. They end once the next is predicted to change the energy by under 0.02 eV, or 0.06 after the last that is allowed, and that change is added. A saddle whose first forces reach 0.15 eV/Å (rms) is also tested by a step off it, if any step is left.", "The remaining notes are on the crystal's structure and ground state.", "r²SCAN puts Cu's and Ag's filled d levels too high, so such a compound's gap is typically 0.6 to 1.1 eV too narrow, and can close."], "caution": "Some of these results are doubtful; see the notes after them.", "values": {"barrier_in_all_three_directions_eV": 1.49, "hops_calculated_in_DFT": [{"between": "form B and form B", "length_Å": 3.24, "saddle_above_the_lowest_form_eV": 1.49}, {"between": "form A and form B", "atoms_move_in_step": false, "atoms_move_by_Å": [3.99, 1.77], "saddle_above_the_lowest_form_eV": 1.56}, {"between": "form A and form B", "length_Å": 4.33, "saddle_above_the_lowest_form_eV": 1.57}, {"between": "form A and form B", "atoms_move_in_step": false, "atoms_move_by_Å": [3.99, 1.77], "saddle_above_the_lowest_form_eV": 1.58}], "neighbours_of_the_moving_ion": {"at_the_limiting_saddle": "2 S at 2.11 Å and 2 Sc at 2.47 Å", "nearest_other_atom_there": "Cu at 2.49 Å", "nearest_S_there_had_they_not_moved": "1.79 Å"}, "size_correction_in_the_barrier_eV": -0.21, "by_the_learned_potential_alone": {"barrier_in_all_three_directions_eV": 1.46, "energies_along_the_limiting_hop_without_size_correction_eV": [0.79, 1.06, 1.45, 1.67, 1.42, 1.05, 0.8], "limiting_hop_bows_by_Å": 0.0}}, "structure": {"cell": {"a": 3.894, "b": 13.446, "c": 9.804}, "sites": [["Ba", "4c", 0, 0.256, 0.25], ["Cu", "4c", 0, 0.5329, 0.25], ["Sc", "4a", 0, 0, 0], ["S", "4c", 0, 0.9375, 0.25], ["S", "8f", 0, 0.3732, 0.5544]], "relaxed_in": "r²SCAN", "starting_structure": "a calculated one from the Materials Project"}, "ground_state": {"method": "r²SCAN", "program": "dft", "energy_above_hull_meV_per_atom": 0, "magnetic_order": "none"}, "notes_on_the_results": {"notes": ["As the potential relaxes it, without DFT, the interstitial can rest in several forms. Form A is at (0.00, 0.20, 0.52), with 3 S at 2.27 Å, 1 more S at 2.80 Å, 1 Sc at 2.80 Å and 3 Ba at 3.11 to 3.21 Å. Form B, which is 0.79 eV higher, is at (0.00, 0.43, 0.14), with 3 S at 2.17 to 2.33 Å, 1 more S at 2.70 Å, 2 Sc at 2.66 to 2.76 Å, 1 Ba at 2.96 Å and 1 Cu at 2.32 Å.", "For the interstitial, DFT's energy is that of a structure which the potential relaxed and DFT didn't, since DFT's forces on it were already small. The path also needs 3 other kinds of hop, with lower saddles, which this calculation left to the potential.", "On the potential's interstitial and saddle, r²SCAN found forces of 0.05 eV/Å (rms). Relaxing the saddle in r²SCAN moved atoms by up to 0.04 Å. That took 1 step for the saddle.", "Of 18 candidate hops, the potential has a finished band for 14. The search dropped 3 of the 18 beforehand, for lying over about 5 eV halfway or for sliding to another resting place. With no correction for the cell's size, it has the limiting hop's top at 1.67 eV. The lowest hops that this calculation left to the potential are one from form A to form A, of 2.42 Å, with its top at 0.46 eV; one from form B to form B, in which 2 atoms move together, by 1.77 and 1.77 Å, at 1.08 eV; one from form A to form B, of 2.77 Å, at 1.16 eV. Those with no finished band include one from form A to form B, in which 2 atoms move, by 4.24 and 1.77 Å, whose roughly relaxed middle lies at 1.92 eV.", "The easiest path, which crosses the crystal along a, takes 0.41 eV, by a calculation that rests partly on structures which only the potential relaxed.", "In the supercell the potential has 0.46 eV for the saddle that limits its own easiest path, and on the same structures, with no atom moved, a second potential, PET-OMat, has 0.46 eV."]}, "run_times": {"this_property": ["The learned potential PET-MAD, relaxations and nudged elastic bands for an interstitial's hops, then single points of the smaller cell in PET-OMat (73 atoms, at least 14 paths, minima and saddles relaxed again with 289 atoms): 96 min on 16 vCPUs (AMD EPYC).", "The learned potential PET-MAD, finite-difference Hessian to precondition DFT's steps, 5 runs (73 atoms): 50 to 80 s each on 4 vCPUs (AMD EPYC), summing to 6.0 min.", "r²SCAN single point, 9 runs (73 atoms, 1 k-point, charged cell): 28 to 34 s each on 4 vCPUs (AMD EPYC), summing to 4.7 min.", "Together these used 26 vCPU-hours."]}}